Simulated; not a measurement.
{"material": "W(110) on Ti-ended Ti₂GaC(0001) (211 MAX structure)", "family": "metal films on conducting carbides and nitrides", "design": {"metal": "W(110)", "substrate": "Ti2GaC(0001):Ti"}, "interface": "W(110) on Ti-ended Ti₂GaC(0001) (211 MAX structure)", "metal_structure": "bcc", "model": "A clean film on a clean face, at 0 K. It is strained to a common cell with at least six of its atoms to a layer, and never to a smaller one or a multiple of that, even where the two lattices match, so it usually meets the face at many different sites. The work of adhesion is the work to part them, or twice the metal's surface energy if that is less. The contact angle follows from it by the Young–Dupré equation.", "method": "r²SCAN+rVV10 with PAW at 450 eV, in the DFT code. The learned potential PET-MAD searched for the face's reconstruction and the film's placing, and DFT relaxed the lowest that it found, with the ceramic's lower half held and the film's outer layers rigid. There is no dipole correction. Each material's crystal and surface energy, and an insulator's band edges, were calculated once beforehand, and aren't among this design's timed runs.", "check_against_measurements": {"summary": "The work of adhesion was compared with published wetting, mostly read at second hand (Samsonov 1980, Xiao 1996, Nicholas 1998, Frage 2002, and others). Nearly all is of liquid drops, whose works were divided by 0.78, the median ratio of the liquids' measured tensions to the calculated surface energies. Only six pairs on these crystals were scored, too few for a verdict. Changes between Ag, Cu, Co and Ni on TiN were 0.89 J/m² off, against 1.68 for predicting none. The one change of substrate was 2.7 J/m² off, against a single doubtful angle for Co on ZrN, so the least change is supported only for a change of metal. On TiN and TiC, Ag, Cu, Co and Sn came out 0.5 to 1.2 J/m² too high. Pairs that reacted in the laboratory or were disputed were left out, though some are allowed here, such as Co on TiC. The angle was not scored, and the height is unchecked. Those six are all on the rock salt structure. Two that were found later, Cu on Mo₂C and Ag on Ti₂SnC, were missed by 0.1 and 0.2 J/m². The second was calculated to wet fully, so its value is just twice silver's surface energy. The other structures are unchecked, as are films of Sb, Bi and compounds.", "properties": {"work of adhesion": {"bar": "missed, with an error in a change of 1.30 J/m² where at most 0.45 was allowed, on 4 independent changes where 8 were needed", "least_change_taken_as_resolved": "1.5 J/m²"}}}, "warnings": ["This face's ending names its highest atoms, or an ionic crystal's highest cation, which needn't make up its whole outer plane."], "work_of_adhesion_J_per_m2": 5.85, "work_to_part_J_per_m2": 5.85, "work_to_part_before_sides_relax_J_per_m2": 6.01, "work_to_part_by_PET_MAD_J_per_m2": 5.46, "given_back_as_sides_relax_J_per_m2": {"film": 0.06, "ceramic": 0.1}, "contact_angle_degrees": 60, "metal_surface_energy_J_per_m2": 3.91, "ceramic_surface_energy_mean_of_both_faces_J_per_m2": 2.48, "first_layer_above_highest_ceramic_atom_angstrom": 2.33, "first_layer_to_nearest_ceramic_atom": {"W–Ti": {"least_angstrom": 2.74, "mean_angstrom": 2.76, "film_atoms": 9, "film_atoms_near_the_least": 9, "near_means_within_angstrom": 0.35}, "W–C": {"least_angstrom": 3.59, "mean_angstrom": 3.7, "film_atoms": 9, "film_atoms_near_the_least": 9, "near_means_within_angstrom": 0.35}, "W–Ga": {"least_angstrom": 7.01, "mean_angstrom": 7.02, "film_atoms": 9, "film_atoms_near_the_least": 9, "near_means_within_angstrom": 0.35}}, "in_the_top_angstrom_of_a_cell_of_the_bare_face": "1 Ti", "area_angstrom2": 64.9, "film_principal_strains": [0.0305, -0.0093], "angle_as_laid_between_film_shortest_in_plane_bond_and_face_shortest_repeat_degrees": 0.0, "k_mesh": [5, 2, 1], "crystals": ["Ti₂GaC is indexed in P63/mmc, with a = 3.061 Å, c = 13.313 Å, as DFT relaxed it. It started from the Materials Project's entry mp-12537, which PET-MAD relaxed first."], "structure_relaxed_by_PET_MAD": {"cell_angstrom": [[4.592, 2.651, 0.0], [-6.122, 10.604, 0.0], [0.0, 0.0, 31.204]], "elements": ["Ti", "Ti", "Ti", "Ti", "Ti", "Ti", "Ti", "Ti", "C", "C", "C", "C", "C", "C", "C", "C", "Ti", "Ti", "Ti", "Ti", "Ti", "Ti", "Ti", "Ti", "Ga", "Ga", "Ga", "Ga", "Ga", "Ga", "Ga", "Ga", "Ti", "Ti", "Ti", "Ti", "Ti", "Ti", "Ti", "Ti", "C", "C", "C", "C", "C", "C", "C", "C", "Ti", "Ti", "Ti", "Ti", "Ti", "Ti", "Ti", "Ti", "Ga", "Ga", "Ga", "Ga", "Ga", "Ga", "Ga", "Ga", "W", "W", "W", "W", "W", "W", "W", "W", "W", "W", "W", "W", "W", "W", "W", "W", "W", "W", "W", "W", "W", "W", "W", "W", "W", "W", "W", "W", "W", "W", "W", "W", "W", "W", "W", "W"], "positions_angstrom": [[-2.985, 7.138, 16.631], [-1.479, 9.771, 16.635], [-1.538, 4.399, 16.621], [0.052, 7.116, 16.626], [-0.077, 1.695, 16.645], [1.465, 4.347, 16.639], [-4.586, 9.729, 16.638], [3.019, 1.728, 16.642], [0.034, 10.625, 15.432], [-3.057, 10.603, 15.432], [1.557, 7.977, 15.44], [-1.487, 7.986, 15.431], [3.011, 5.271, 15.456], [-0.015, 5.299, 15.454], [4.561, 2.627, 15.438], [1.477, 2.612, 15.448], [0.032, 8.858, 14.314], [-3.037, 8.853, 14.311], [1.513, 6.178, 14.322], [-1.515, 6.196, 14.318], [3.02, 3.512, 14.316], [-0.039, 3.514, 14.32], [-1.528, 11.488, 14.311], [1.506, 0.869, 14.312], [-3.046, 7.08, 12.113], [-1.516, 9.726, 12.113], [-1.542, 4.42, 12.122], [0.006, 7.079, 12.117], [-0.022, 1.763, 12.123], [1.507, 4.416, 12.125], [-4.588, 9.718, 12.115], [3.051, 1.761, 12.119], [0.0, 8.837, 9.931], [-3.061, 8.837, 9.931], [1.531, 6.186, 9.931], [-1.531, 6.186, 9.931], [3.061, 3.535, 9.931], [-0.0, 3.535, 9.931], [-1.531, 11.488, 9.931], [1.531, 0.884, 9.931], [-4.592, 7.953, 8.8], [-3.061, 10.604, 8.8], [-3.061, 5.302, 8.8], [-1.53, 7.953, 8.8], [-1.53, 2.651, 8.8], [0.0, 5.302, 8.8], [0.0, 0.0, 8.8], [1.531, 2.651, 8.8], [-3.061, 7.07, 7.637], [-1.53, 9.721, 7.637], [-1.53, 4.419, 7.637], [0.0, 7.07, 7.637], [0.0, 1.768, 7.637], [1.531, 4.419, 7.637], [-4.591, 9.721, 7.637], [3.062, 1.768, 7.637], [-0.001, 8.837, 5.5], [-3.062, 8.837, 5.5], [1.53, 6.186, 5.5], [-1.532, 6.186, 5.5], [3.06, 3.535, 5.5], [-0.001, 3.535, 5.5], [-1.532, 11.488, 5.5], [1.53, 0.884, 5.5], [0.834, 5.778, 19.04], [-0.471, 3.433, 19.045], [2.771, 3.729, 19.037], [-1.146, 7.793, 19.055], [-2.465, 5.459, 19.054], [-2.975, 9.853, 19.004], [0.22, 10.135, 19.024], [-4.741, 11.971, 19.012], [-1.56, 12.239, 19.001], [2.435, 5.909, 21.262], [1.081, 3.554, 21.252], [-0.278, 1.194, 21.245], [0.544, 7.961, 21.261], [-0.807, 5.608, 21.266], [-1.327, 10.027, 21.241], [-2.691, 7.668, 21.252], [-3.176, 12.09, 21.237], [-4.548, 9.732, 21.234], [0.811, 5.758, 23.469], [-0.549, 3.401, 23.469], [2.682, 3.696, 23.469], [-1.059, 7.82, 23.469], [-2.42, 5.463, 23.469], [-2.93, 9.882, 23.469], [0.301, 10.176, 23.469], [-4.801, 11.943, 23.469], [-1.57, 12.238, 23.469], [2.427, 5.905, 25.704], [1.066, 3.548, 25.704], [-0.294, 1.192, 25.704], [0.556, 7.967, 25.704], [-0.804, 5.61, 25.704], [-1.314, 10.029, 25.704], [-2.675, 7.672, 25.704], [-3.185, 12.091, 25.704], [-4.546, 9.734, 25.704]]}, "structure_relaxed_by_DFT": {"cell_angstrom": [[4.592, 2.651, 0.0], [-6.122, 10.604, 0.0], [0.0, 0.0, 31.204]], "elements": ["Ti", "Ti", "Ti", "Ti", "Ti", "Ti", "Ti", "Ti", "C", "C", "C", "C", "C", "C", "C", "C", "Ti", "Ti", "Ti", "Ti", "Ti", "Ti", "Ti", "Ti", "Ga", "Ga", "Ga", "Ga", "Ga", "Ga", "Ga", "Ga", "Ti", "Ti", "Ti", "Ti", "Ti", "Ti", "Ti", "Ti", "C", "C", "C", "C", "C", "C", "C", "C", "Ti", "Ti", "Ti", "Ti", "Ti", "Ti", "Ti", "Ti", "Ga", "Ga", "Ga", "Ga", "Ga", "Ga", "Ga", "Ga", "W", "W", "W", "W", "W", "W", "W", "W", "W", "W", "W", "W", "W", "W", "W", "W", "W", "W", "W", "W", "W", "W", "W", "W", "W", "W", "W", "W", "W", "W", "W", "W", "W", "W", "W", "W"], "positions_angstrom": [[-2.987, 7.148, 16.643], [-1.481, 9.783, 16.646], [-1.521, 4.399, 16.638], [0.06, 7.113, 16.637], [-0.065, 1.691, 16.655], [1.483, 4.346, 16.652], [-4.585, 9.735, 16.646], [3.024, 1.728, 16.65], [0.033, 10.637, 15.421], [-3.055, 10.614, 15.418], [1.568, 7.987, 15.444], [-1.483, 7.996, 15.434], [3.028, 5.277, 15.438], [0.002, 5.306, 15.446], [4.568, 2.635, 15.421], [1.489, 2.618, 15.429], [0.036, 8.866, 14.317], [-3.032, 8.858, 14.308], [1.524, 6.188, 14.325], [-1.51, 6.209, 14.322], [3.032, 3.516, 14.31], [-0.026, 3.52, 14.321], [-1.523, 11.493, 14.302], [1.516, 0.873, 14.302], [-3.044, 7.074, 12.12], [-1.514, 9.721, 12.117], [-1.536, 4.428, 12.128], [0.008, 7.078, 12.124], [-0.018, 1.763, 12.122], [1.515, 4.42, 12.126], [-4.586, 9.72, 12.116], [3.05, 1.765, 12.118], [0.0, 8.837, 9.931], [-3.061, 8.837, 9.931], [1.531, 6.186, 9.931], [-1.531, 6.186, 9.931], [3.061, 3.535, 9.931], [0.0, 3.535, 9.931], [-1.531, 11.488, 9.931], [1.531, 0.884, 9.931], [-4.592, 7.953, 8.8], [-3.061, 10.604, 8.8], [-3.061, 5.302, 8.8], [-1.53, 7.953, 8.8], [-1.53, 2.651, 8.8], [0.0, 5.302, 8.8], [0.0, 0.0, 8.8], [1.531, 2.651, 8.8], [-3.061, 7.07, 7.637], [-1.53, 9.721, 7.637], [-1.53, 4.419, 7.637], [0.0, 7.07, 7.637], [0.0, 1.768, 7.637], [1.531, 4.419, 7.637], [-4.591, 9.721, 7.637], [3.062, 1.768, 7.637], [-0.001, 8.837, 5.5], [-3.062, 8.837, 5.5], [1.53, 6.186, 5.5], [-1.532, 6.186, 5.5], [3.06, 3.535, 5.5], [-0.001, 3.535, 5.5], [-1.532, 11.488, 5.5], [1.53, 0.884, 5.5], [0.826, 5.765, 18.991], [-0.488, 3.408, 18.998], [2.76, 3.706, 19.0], [-1.135, 7.807, 19.005], [-2.456, 5.465, 19.001], [-2.973, 9.865, 18.973], [0.225, 10.154, 18.988], [-4.746, 11.953, 18.982], [-1.561, 12.236, 18.971], [2.43, 5.911, 21.207], [1.076, 3.558, 21.197], [-0.284, 1.196, 21.193], [0.54, 7.956, 21.199], [-0.813, 5.606, 21.209], [-1.326, 10.03, 21.187], [-2.691, 7.668, 21.191], [-3.18, 12.091, 21.189], [-4.549, 9.736, 21.186], [0.808, 5.758, 23.414], [-0.552, 3.402, 23.414], [2.679, 3.696, 23.414], [-1.062, 7.82, 23.414], [-2.423, 5.464, 23.414], [-2.933, 9.882, 23.414], [0.298, 10.177, 23.414], [-4.804, 11.944, 23.414], [-1.573, 12.239, 23.414], [2.424, 5.906, 25.649], [1.063, 3.549, 25.649], [-0.297, 1.192, 25.649], [0.553, 7.967, 25.649], [-0.807, 5.611, 25.649], [-1.318, 10.029, 25.649], [-2.678, 7.673, 25.649], [-3.188, 12.091, 25.649], [-4.549, 9.735, 25.649]]}, "notes_on_the_results": {"warnings": ["The ceramic itself would cleave for less than the work of adhesion, at 4.96 J/m²."]}, "run_times": ["search of a film's placings with PET-MAD (100 atoms): 56 s on 16 vCPUs (AMD EPYC).", "r²SCAN+rVV10 relaxation of a slab, 5 runs (36 to 100 atoms): 45 to 184 s each on 16 vCPUs (Intel Xeon)."]}